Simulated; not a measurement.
{"property": "core-level binding energies and their shifts (XPS)", "surface": "bare GaAs(110)", "species": "TaCl5 (tantalum pentachloride), adsorbed whole. Its Ta is bonded to 1 As of the surface.", "structure_from": "r²SCAN+rVV10 in our DFT code relaxed it, after a search with a learned potential. It's the lowest structure found in which the adsorbate stays whole, and its reactions, which may lead lower, weren't searched for. In that functional it lies at -1.54 eV from the clean slab and the free adsorbate.", "series": ["Core levels after adsorption of compounds of Ta on bare GaAs(110), changing the ligands", "Core levels after adsorption of the compounds MCl5 on bare GaAs(110), changing the central atom M"], "slab": "The slab was cut from the bulk crystal, with 5 atomic layers and a bare, relaxed back. The lowest 2 are held. Here its cell has 30 Ga, 30 As, Ta and 5 Cl in all, on 1.35 nm², which makes 0.74 of the added species per nm².", "definition": "A binding energy is the energy that takes one electron out of that atom's core shell, with the other electrons relaxed and the nuclei held, as in the main line of an X-ray photoelectron spectrum (XPS). It counts from the clean face's vacuum level, with the substrate's own lines held where they are on the clean face, as spectra are aligned in practice. A measured spectrum counts from the sample's Fermi level, and so lies several eV lower, so it's the distances between the lines here, the substrate's included, that compare with one. A shift is this line less the other, so that a positive one is a higher binding energy. Its initial-state part is the change in the depth of the shell's Kohn–Sham level without a hole, and its final-state part is the rest, which is negative where the hole is better screened. Satellites, multiplets and vibrations are left out.", "method": "Plane-wave PAW DFT in VASP 6.6.1, in r²SCAN, HSE06 and PBEsol, all on that one structure, with a cutoff of 450 eV, real-space projectors, Gaussian smearing of 0.05 eV, a shifted 2×2 mesh, and the Coulomb kernel cut off across the vacuum. The PAW files are Ga_d, As_GW, Ta_pv and Cl_GW. Each energy is the difference of two self-consistent total energies, with and without the hole (ΔSCF). The hole is spherical and has no spin, and the rest of the core is frozen. The runs have no spin. The electron leaves the slab. Our own classical correction turns the thin slab, with a hole in every cell, into a thick solid with one hole. It treats the hole as a charge in a layered dielectric (after Komsa and Pasquarello, Phys. Rev. Lett. 110, 095505, 2013), whose permittivity is the slab's own answer to a field in r²SCAN. With a hole the bands' fillings are held, with few or no empty bands, so VASP's warnings of too few bands and of their order are expected. The energy is minimised until a step gains under 3 meV, or for at most 16 steps (twice, if those still gain over 30), in PBEsol from the ground state's orbitals, and then in each other functional from the last one's. That aims at the state which grows out of the ground state, though where the hole pulls an empty level down, electrons can drift into it. HSE06 took one point of that mesh, plus r²SCAN's change from there to the whole mesh. Charges are Bader's, from critic2, and count the hole's own. They're only a rough guide to a shift, since a hole makes its atom's basin swell, and the border between two atoms of one element moves easily. So a species' gain of Bader electrons overstates what the hole draws from the slab, most of all where its atom is bonded to the surface. A bond here is a distance within about 0.4 Å of the sum of two covalent radii.", "scale": "The calculation gives only differences, so each functional is made to match one measured line of each element, which no shift depends on: Ta 4f7/2 at 21.6 eV from the Fermi level in tantalum (as given by the X-Ray Data Booklet), with HSE06 made to match r²SCAN on TaCl5 gas instead; Cl 2p3/2 at 207.39 eV in HCl gas (as given by Beach, 1985); As 3d5/2 at 41.7 eV from the Fermi level in arsenic (as given by the X-Ray Data Booklet), with HSE06 made to match r²SCAN on AsH3 gas instead; Ga 2p3/2 at 1116.4 eV from the Fermi level in gallium (as given by the X-Ray Data Booklet), with HSE06 made to match r²SCAN on GaMe3 gas instead. ", "known_errors": "Our lab check was on bare and ended faces of Si, Ge, diamond and SiC, small organic molecules on Si and Ge, and bare III–V faces. r²SCAN missed 31 measured shifts between two lines of one element in one sample by 0.12 eV on average, or 25% of their mean size (HSE06 by 0.12 eV and PBEsol by 0.14 eV), and by 0.6 at most, and had the right sign in 24 of the 25 of 0.2 eV or more. It missed 6 distances between lines of unlike elements by 0.17 eV on average, or 0.06% (HSE06 by 0.16 eV and PBEsol by 0.24 eV), and by 0.3 at most. In a change of those from one species or surface to another it missed by 0.23 eV, or 25% of the changes' mean size. That met our own marks. It had no case like this one, with such a species on this sort of substrate, so these values' errors may be larger. A transition metal's own line in a compound is less sure: r²SCAN missed 6 measured shifts of Ti, Cr, Fe and Co between gases by 0.45 eV on average, or 18% (HSE06 by 0.30 eV). The scale of Ta, As and Ga is set in a metallic crystal, and carries over to other materials less well. On such scales r²SCAN's binding energies of gases were off from measurements by -0.1 to +0.1 eV for Sn, -1.2 to -0.3 eV for Ti, -1.1 to -0.3 eV for Cr, +0.3 to +0.4 eV for Fe and +0.2 to +0.9 eV for Co (at most 0.3%), and no other element was tested. A distance between such a line and another element's has that error too, and shifts between like compounds should be surer. On the molecules by which we chose the PAW files, r²SCAN's shifts differed on average from those of all-electron PySCF, whose whole core relaxes, by 0.19 eV for Ta (6%; 3 molecules; 0.07 eV in the final-state part alone), 0.09 eV for Cl (3%; 7 molecules; 0.03 eV in the final-state part alone), 0.07 eV for As (3%; 3 molecules; 0.03 eV in the final-state part alone) and 0.04 eV for Ga (2%; 4 molecules; 0.29 eV in the final-state part alone). In tests on a few insulators and semiconductors, a line moved by 0.03 eV on average and 0.16 at most with the holes twice as far apart, at the same coverage (21 holes, in PBEsol); by 0.03 eV on average and 0.10 at most with a thicker slab (9 holes, in PBEsol); by 0.01 eV on average and 0.08 at most with a finer k-mesh (15 holes, in PBEsol); by 0.03 eV on average and 0.13 at most with a cutoff of 600 eV and exact projectors (9 holes, in r²SCAN). Between our thin slabs of one compound, the distance of the substrate's own lines from each other varies by up to about 0.4 eV (0.7 in SrTiO₃). No shift of a surface species from a free molecule was checked against measurements, and such a one also has the error of the face's vacuum level. The lines are for this coverage, and include the field of the species in the other cells. In three PBEsol tests outside metals, a quarter of the coverage moved a line by 0.14 to 0.37 eV, or 14 to 27% of the species' change to the vacuum level. A line also depends on its structure: bonds 0.02 Å shorter moved one molecule's Hf 4f by 0.22 eV.", "substrate": {"about": "Its own lines are of a hole on one atom near the clean slab's middle, which is only 4 Å under its outermost atoms, moved by their initial-state shifts to the mean of that element's atoms there.", "binding_energy_eV": {"Ga 2p3/2": {"r²SCAN": 1121.82, "HSE06": 1121.84, "PBEsol": 1121.66}, "As 3d5/2": {"r²SCAN": 45.7, "HSE06": 45.74, "PBEsol": 45.76}}, "electronic_permittivity_in_the_slab's_middle_in_r²SCAN": 12.2, "change_of_the_vacuum_level_from_the_clean_face's_in_r²SCAN_eV": 0.2}, "lines": [{"line": "Ta 4f7/2", "atom": "Ta1", "which_is": "Ta in TaCl5, bonded to 5 Cl, and to As of the surface", "atoms_like_it_with_itself": 1, "bond_lengths_ang": {"Cl": [2.29, 2.3, 2.3, 2.41, 2.42], "surface As": [2.79]}, "height_over_the_clean_face's_outermost_heavy_atom_ang": 2.3, "doubt": "Its energy was slow to settle, probably as electrons drifted into a level that the hole pulls down. So every functional's value may include some or all of that transfer, and a measured line may be split, or lie higher. ", "binding_energy_eV": {"r²SCAN": 31.13, "HSE06": 31.24, "PBEsol": 30.5}, "shifts": [{"from": "free TaCl5's Ta bonded to 5 Cl", "eV": {"r²SCAN": -2.72, "HSE06": -2.6, "PBEsol": -2.75}, "initial-state_part_in_r²SCAN_eV": -0.1, "final-state_part_in_r²SCAN_eV": -2.62}], "in_r²SCAN": {"bader_charge_without_and_with_the_hole_e": [2.4, 1.99], "species'_gain_of_bader_electrons_with_the_hole": 0.74, "correction_for_the_hole's_images_already_included_eV": 2.26}}, {"line": "Cl 2p3/2", "atom": "Cl2", "which_is": "Cl in TaCl5, bonded to Ta", "atoms_like_it_with_itself": 5, "bond_lengths_ang": {"Ta": [2.3]}, "height_over_the_clean_face's_outermost_heavy_atom_ang": 2.9, "doubt": "Its energy was slow to settle, probably as electrons drifted into a level that the hole pulls down. So every functional's value may include some or all of that transfer, and a measured line may be split, or lie higher. ", "binding_energy_eV": {"r²SCAN": 204.0, "HSE06": 204.07, "PBEsol": 203.93}, "shifts": [{"from": "free TaCl5's Cl bonded to Ta (the mean of 5 such atoms, at 205.97 eV in r²SCAN, which lie from 205.54 to 206.26)", "eV": {"r²SCAN": -1.97, "HSE06": -1.93, "PBEsol": -2.03}, "initial-state_part_in_r²SCAN_eV": -0.16, "final-state_part_in_r²SCAN_eV": -1.81}], "in_r²SCAN": {"bader_charge_without_and_with_the_hole_e": [-0.51, 0.07], "species'_gain_of_bader_electrons_with_the_hole": 0.35, "correction_for_the_hole's_images_already_included_eV": 2.53}}, {"line": "As 3d5/2", "atom": "As3", "which_is": "surface As bonded to 3 Ga, and to Ta of the species", "atoms_like_it_with_itself": 1, "bond_lengths_ang": {"Ga": [2.44, 2.44, 2.49], "species Ta": [2.79]}, "height_over_the_clean_face's_outermost_heavy_atom_ang": -0.2, "binding_energy_eV": {"r²SCAN": 45.87, "HSE06": 45.95, "PBEsol": 45.89}, "shifts": [{"from": "the substrate's own line", "eV": {"r²SCAN": 0.17, "HSE06": 0.21, "PBEsol": 0.13}, "initial-state_part_in_r²SCAN_eV": 0.08, "final-state_part_in_r²SCAN_eV": 0.09}], "in_r²SCAN": {"bader_charge_without_and_with_the_hole_e": [-0.76, -0.8], "correction_for_the_hole's_images_already_included_eV": 2.25}}], "agreement_of_the_functionals": {"shifts_whose_sign_they_agree_on": 3, "shifts_whose_sign_they_disagree_on": 0, "their_mean_span": "0.11 eV, or 7% of the shifts' mean size"}, "clean_face's_top_atoms'_binding_energies_in_r²SCAN_eV": ["As bonded to 3 Ga, 0.0 Å deep: 45.49"], "structure": {"about": "In Å, with z along the outward normal. The atoms with lines are numbered, and the rest of the species and the slab's nearest atoms follow.", "cell_ang": [[11.98, 0.0, 0.0], [0.0, 11.295, 0.0], [0.0, 0.0, 23.0]], "atoms": ["Ta1 0.00 0.00 0.00", "Cl2 1.66 -1.49 0.55", "As3 -0.01 -1.25 -2.50", "Cl -1.71 1.44 -0.91", "Cl 0.00 1.15 1.97", "Cl -1.65 -1.50 0.56", "Cl 1.71 1.44 -0.91", "Ga -2.11 -2.38 -2.98", "Ga 2.10 -2.38 -2.99", "Ga -0.01 0.14 -4.56", "Ga 1.95 3.23 -2.84", "Ga -1.96 3.23 -2.85"]}, "run_times": ["the ground state of a slab in VASP, in PBEsol and then r²SCAN, with its answer to a field (66 atoms): 876 s on 16 vCPUs (Intel Xeon).", "the ground state of a slab in VASP, in PBEsol and then r²SCAN and then HSE06 (66 atoms): 1,248 s on 16 vCPUs (AMD EPYC).", "a core hole of a slab in VASP, in PBEsol and then r²SCAN, 3 runs (66 atoms): 377 to 469 s each on 16 vCPUs (AMD EPYC).", "a core hole of a slab in VASP, in PBEsol and then r²SCAN and then HSE06, 3 runs (66 atoms): 782 to 1,076 s each on 16 vCPUs (AMD EPYC)."]}